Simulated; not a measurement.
{"formula": "Ba4Ag3Ge20", "space_group": "Pm-3n", "property": "sound speeds, the Debye temperature, and rough estimates of the thermal conductivity", "method": {"name": "Christoffel's equation for sound, starting from the crystal as relaxed in LDA", "program": "dft", "run_in": "LDA", "by_quantity": ["Debye temperature, longitudinal speed of sound, transverse speed of sound: LDA, from the elastic constants"], "in_general": "The elastic constants, from strained cells in the ground state's own method, give the speeds and the Debye temperature. Cahill's model gives the conductivity of a glass, and Slack's formula a rough one for the crystal, with no scattering calculated and the anharmonicity guessed from Poisson's ratio. In our test on 51 measured crystals, with r²SCAN's elastic constants, Slack's was typically off by a factor of 2.6, either way. The ground state's own program gives the stresses. Our own scripts fit the elastic constants to them, and apply the published formulas."}, "caution": "Some of these results are doubtful; see the notes after them.", "values": {"longitudinal_sound_speed_of_a_polycrystal_in_km/s": 4.0, "shear_sound_speed_of_a_polycrystal_in_km/s": 2.02, "Debye_mean_of_the_sound_speeds_in_km/s": 2.26, "highest_sound_speed_in_any_direction_in_km/s": 4.15, "lowest_sound_speed_in_any_direction_in_km/s": 1.75, "acoustic_impedance_of_a_polycrystal_in_MRayl": 25.3, "Debye_temperature_from_the_elastic_constants_in_K": 238, "least_lattice_thermal_conductivity_at_300_K_by_Cahill's_model_in_W/(m_K)": 0.53, "lattice_thermal_conductivity_at_300_K_by_Slack's_formula_in_W/(m_K)": null}, "structure": {"cell": {"a": 10.689}, "sites": [["Ba", "2a", 0, 0, 0], ["Ba", "6c", 0.25, 0, 0.5], ["Ag", "6d", 0.25, 0.5, 0], ["Ge", "16i", 0.183, 0.183, 0.183], ["Ge", "24k", 0, 0.1157, 0.3088]], "relaxed_in": "LDA", "starting_structure": "a calculated one from the Materials Project"}, "notes_on_the_results": {"notes": ["Sound, from the elastic constants by the DFT code's LDA: in a polycrystal 4.00 km/s lengthwise and 2.02 in shear, from a bulk modulus of 66.9 GPa, a shear modulus of 25.9 GPa and a density of 6.32 g/cm³. Its acoustic impedance is 25.3 MRayl.", "The three waves' speeds in km/s are 3.83, 2.23 and 2.23 along a. Over all directions they range from 1.75 to 4.15.", "Debye temperature: 238 K, from a mean speed of 2.26 km/s, which is over the single crystal's directions and weights the slowest waves most.", "Cahill's model gives 0.53 W/(m K) at 300 K for the conductivity that its lattice would have as a glass, which is roughly the least that it could have.", "In LDA it is a metal, whose electrons carry and scatter heat, so Slack's estimate is left out.", "A strain moves atoms by up to 0.11 Å, so a constant may depend on the strain's size."]}, "run_times": {"this_calculation": ["LDA relaxation in a fixed cell for the elastic constants, 7 runs (54 atoms, 7×7×7 k-mesh): from 2.1 min (2 steps) to 2.0 h (8 steps) on 16 vCPUs (Intel Xeon), summing to 4.6 h.", "LDA single point for the elastic constants (54 atoms, 7×7×7 k-mesh): 78 s on 16 vCPUs (Intel Xeon).", "Together these used 73 vCPU-hours."]}}